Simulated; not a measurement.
{"formula": "MgSO4·H2O", "space_group": "C2/c", "property": "point defect", "of": {"defect": "F on O's site", "site": ["O", "4e", 0, 0.8812, 0.25]}, "method": {"name": "HSE06 supercell at one k-point, with the atoms held where r²SCAN left them after a search in PBEsol, and corrected for its size", "program": "VASP 6.6.1, with our DFT code for the band gap and the permittivities, and pydefect 0.10.1 for the correction"}, "notes": ["Only the nearest neighbours are listed, so longer bonds may be left out.", "The remaining notes are on the crystal's structure and ground state.", "The gap in r²SCAN is typically 20 to 30% too narrow, by our tests."], "caution": "Some of these results are doubtful; see the notes after them.", "values": {"host_band_gap_eV": 7.67, "stable_charges": [1, -1], "transition_levels": [{"charges": "+1/-1", "above_valence_band_eV": 3.98, "below_conduction_band_eV": 3.69}]}, "structure": {"cell": {"a": 6.783, "b": 7.775, "c": 7.507, "beta": 116.09}, "sites": [["Mg", "4c", 0.25, 0.25, 0], ["H", "8f", 0.0875, 0.0439, 0.7057], ["S", "4e", 0, 0.4113, 0.25], ["O", "4e", 0, 0.8812, 0.25], ["O", "8f", 0.0259, 0.3037, 0.1013], ["O", "8f", 0.1972, 0.477, 0.8466]], "relaxed_in": "r²SCAN", "starting_structure": "a measured one from the Crystallography Open Database"}, "ground_state": {"method": "r²SCAN", "program": "our DFT code", "energy_above_hull_meV_per_atom": 0, "magnetic_order": "none"}, "notes_on_the_results": {"notes": ["Charges from +1 to −1 were calculated, in a supercell of 90 atoms whose images lie 10.3 Å apart. There, at one mean-value k-point, away from Γ, VASP relaxed 13 defect structures with PBEsol, and then, with r²SCAN, the best at each charge that the defect held. A relaxation stops, often at its first step in the second functional, once it is predicted to gain under 4 meV more in the first or 8 meV in the second, and that gain is counted. One that runs out of steps may have up to 50 meV left. The size correction (after Kumagai and Oba) uses a static permittivity of 4.5 to 7.8 by axis. Of three sites it is on the one that is lowest at a charge of +1, by 0.53 and 0.54 eV in PBEsol. Its other charges were started only there, and on another site its levels may differ.", "VASP then ran HSE06 on three of the defect's structures and on the perfect cell, with the atoms held. Those are the states that were stable in r²SCAN or might become so, and the hybrid hasn't tested any other charge. The valence-band top is the perfect cell's highest level, moved by r²SCAN's step from its k-point to the true top, and the gap of 7.7 eV is HSE06's by our DFT code.", "As the Fermi level rises through the gap, the defect's charge goes from +1 to −1. (+1/−1) lies 3.98 eV above the valence-band top and 3.69 eV below the conduction-band bottom. It takes more than one electron at once (negative U), and there the charge 0 lies 1.51 eV higher.", "Counting from the valence-band top, the study from r²SCAN's energies, in the same gap, has (+1/−1) at 3.88 eV.", "At a charge of +1, it has 2 H at 1.59 to 1.63 Å and 2 Mg at 2.09 Å, where O had 2 H at 0.99 Å and 2 Mg at 2.15 Å. At a charge of −1, it has 2 Mg at 1.86 Å and 1 H at 1.99 Å, where O had 2 H at 0.99 Å (of which 1 H is now 2.52 Å away), and lies 0.5 Å off the site, and one H atom has moved 1.9 Å off its site.", "HSE06 often makes so wide a gap too narrow, by a few tenths of an eV or, in the widest, by over 2 eV, so levels may lie further from one edge or both than is given, and one just inside the true gap may be missed."], "on_the_method": {"known_error": "Twenty donors' levels were 0.13 eV from measured ones on average, but the eight deeper than 0.1 eV were 0.3 off and the worst 1.2."}}, "run_times": {"this_property": ["Our DFT code, r²SCAN single point (18 atoms, 63 k-points): 14 s on 4 vCPUs (Intel Xeon).", "Our DFT code, HSE06 single point (18 atoms, 30 k-points): 28 s on 16 vCPUs (Intel Xeon).", "Our DFT code, r²SCAN single point with band energies (18 atoms, 135 k-points, bands at 4 k-points): 21 s on 4 vCPUs (Intel Xeon).", "Our DFT code, r²SCAN DFPT Γ-point phonons, permittivity and Born charges with their ground state (18 atoms, 63 k-points, further k-points of its own for the field's response): 24 s on 16 vCPUs (AMD EPYC).", "pydefect, finite-size charge corrections, 14 runs: 2 to 4 s each on 4 vCPUs, summing to 36 s.", "Its runs, timed or not, include those on the perfect crystal, and the semilocal search for the defect's structures."]}}